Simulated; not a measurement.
{"formula": "BaMnO2At", "space_group": "Cmcm", "property": "refractive index and optical absorption", "method": {"name": "r²SCAN+U+rVV10 by independent particles, moved to HSE06's gap, without excitons, local fields, phonons or spin–orbit coupling", "program": "dft", "known_error": "We have no test on magnets, and in our tests on 54 other crystals with direct gaps over 1.2 eV, it missed the refractive index measured below the gap by 3% on average."}, "notes": ["In a magnet one shift for all transitions is crude, and those within an ion's own shell, which colour many such crystals, are missing. If p, d or f levels of At form a band edge, spin–orbit coupling mixes them, which can brighten a weak or forbidden transition, though not one that parity forbids, and can shrink the spread between polarisations.", "The onsets share the error of HSE06's gap. In our tests on 44 magnetic insulators of 3d metals, HSE06 missed the measured gap, mostly an edge of absorption, by 0.7 eV on average, and was usually too wide.", "Coordinates of k are in the reciprocal axes of the conventional cell.", "The remaining notes are on the crystal's structure and ground state.", "Nearly all the compounds of At from which the hull is built are copies of like elements' compounds, so a missing competing phase is likelier than usual.", "Spin–orbit coupling, left out unless a result names it, is strong in At. In our r²SCAN tests it raised four astatides' formation energies by 0.2 eV per At atom, lowered KAtF₄'s by as much, and narrowed the astatides' gaps by up to 0.9 eV.", "In our tests on oxides, the gap in r²SCAN with a U missed measured ones by 0.5 eV on average, and was about as often too wide as too narrow.", "With spin–orbit coupling a gap in r²SCAN+U+rVV10 is usually too narrow, so it needn't be nearer the real one than the gap without.", "r²SCAN+U+rVV10 can choose the wrong magnetic order, or give one to a crystal that really has none."], "caution": "Some of these results are doubtful; see the notes after them.", "values": {"refractive_index_at_long_wavelengths": 2.04, "electronic_permittivity": 4.17, "refractive_index_at_589_nm": 2.11, "refractive_index_at_589_nm_by_polarisation": {"along a": 2.12, "along b": 2.04, "along c": 2.17}, "birefringence_at_long_wavelengths": 0.114, "birefringence_at_589_nm": 0.126, "abbe_number": 20, "onset_of_direct_absorption_at_1_per_μm_eV": 3.34, "onset_above_band_gap_eV": 0.12, "onset_of_direct_absorption_at_10_per_μm_eV": 4.59, "direct_absorption_at_589_nm_per_μm": 0, "efficiency_of_an_ideal_solar_cell_0.5_μm_thick_by_direct_absorption_percent": 1.9}, "structure": {"cell": {"a": 6.17, "b": 14.222, "c": 5.572}, "sites": [["Ba", "4c", 0, 0.1028, 0.25], ["Mn", "4c", 0, 0.495, 0.25], ["O", "8e", 0.2911, 0, 0], ["At", "4c", 0, 0.7355, 0.25]], "relaxed_in": "r²SCAN+U+rVV10 (U = 1.7 eV on Mn)", "starting_structure": "a guess, made by putting other elements into another crystal's structure, with its cell estimated from like compounds, by learned potentials and a fit to DFT's volumes"}, "ground_state": {"method": "r²SCAN+U+rVV10", "program": "dft", "energy_above_hull_meV_per_atom": 6, "magnetic_order": "antiferromagnetic"}, "notes_on_the_results": {"notes": ["Every transition is moved up by 0.90 eV, which makes the least direct gap 3.22 eV, as in HSE06. That is also its band gap.", "The transition across r²SCAN+U+rVV10's least direct gap, at the zone-boundary point k = (0.5, 0.5, 0.5), is forbidden or nearly so: its Kane energy 2|p|²/m is under 0.01 eV. The first transition at that point whose mean Kane energy is 1 eV or more lies 2.12 eV higher.", "Some polarisation reaches 1 per μm at 3.27 eV, and at 3.87 eV all of them do, a spread of 0.61 eV. By axis, it is first reached at 3.27 eV along a, 3.87 eV along b and 3.37 eV along c.", "Up to 10 eV, the mean ε₂, smoothed by 0.1 eV, has peaks of 3.8 at 5.2 eV, 7.0 at 6.7 eV and 7.1 at 7.3 eV.", "Spin–orbit coupling, which is left out, narrows the band gap by an estimated 0.77 eV, and may move the onsets by as much. The Abbe number would be lower, with the edge so near to blue light. A solar cell's efficiency could be far from this one."]}, "run_times": {"this_property": ["HSE06 single point with band energies (10 atoms, 36 k-points, bands at 6 k-points, spin-polarised): 82 s on 16 vCPUs (Intel Xeon).", "r²SCAN+U+rVV10 single point with independent-particle optics, 2 runs (10 atoms, 160 k-points, spin-polarised): 65 s (1 k-point for the optics, 38 empty bands) and 5.0 min (66 empty bands, k·p interpolation between the k-points) on 16 vCPUs (Intel Xeon).", "Together these used 2.0 vCPU-hours."]}}